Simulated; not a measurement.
{"material": "Sn(100) on TaB(101) (CrB structure)", "family": "metal films on borides", "design": {"metal": "Sn(100)", "substrate": "TaB(101)"}, "interface": "Sn(100) on TaB(101) (CrB structure)", "metal_structure": "β-tin", "model": "A clean film on a clean face, at 0 K. It is strained to a common cell with at least six of its atoms to a layer, and never to a smaller one or a multiple of that, even where the two lattices match, so it usually meets the face at many different sites. The work of adhesion is the work to part them, or twice the metal's surface energy if that is less. The contact angle follows from it by the Young–Dupré equation.", "method": "r²SCAN+rVV10 with PAW at 450 eV, in the DFT code. The learned potential PET-MAD searched for the face's reconstruction and the film's placing, and DFT relaxed the lowest that it found, with the ceramic's lower half held and the film's outer layers rigid. There is no dipole correction. Each material's crystal and surface energy, and an insulator's band edges, were calculated once beforehand, and aren't among this design's timed runs.", "check_against_measurements": {"summary": "The work of adhesion was compared with published wetting, mostly read at second hand (Samsonov 1973, Passerone 2006 and 2007, and others). Nearly all is of liquid drops, whose works were divided by 0.78, the median ratio of the liquids' measured tensions to the calculated surface energies. On 18 pairs, changes were 1.21 J/m² off, against 1.36 for predicting none. All 18 were calculated to wet fully, though 13 were measured at over 90°, perhaps on oxidised faces. Each value is then twice the metal's surface energy, whatever the substrate. With one disputed pair, Cu on TiB₂, the method is no better than predicting no change. The height is unchecked. Those pairs are all on TiB₂, ZrB₂ and HfB₂, so the other borides are unchecked, as are films of Sb, Bi and compounds.", "properties": {"work of adhesion": {"bar": "missed, with an error in a change of 1.21 J/m² where at most 0.45 was allowed, and 55% of signs right where 80% were needed", "least_change_taken_as_resolved": "1.3 J/m²"}}}, "known_limit": "The work to part is the strained film's, while the metal's surface energy is the unstrained one. The contact angle, the cap on the work of adhesion and any interface energy therefore mix the two, and may be biased where the strain changes the film's area by over 5%, as it does in this cell. The size of that bias wasn't calculated.", "caution": "Some of these results are doubtful; see the notes after them.", "work_of_adhesion_J_per_m2": 1.19, "work_to_part_J_per_m2": 2.33, "work_to_part_before_sides_relax_J_per_m2": 2.9, "work_to_part_by_PET_MAD_J_per_m2": 2.11, "given_back_as_sides_relax_J_per_m2": {"film": 0.42, "ceramic": 0.14}, "contact_angle_degrees": 0, "metal_surface_energy_J_per_m2": 0.59, "ceramic_surface_energy_mean_of_both_faces_J_per_m2": 3.74, "first_layer_above_highest_ceramic_atom_angstrom": 1.86, "first_layer_to_nearest_ceramic_atom": {"Sn–Ta": {"least_angstrom": 2.89, "mean_angstrom": 2.99, "film_atoms": 12, "film_atoms_near_the_least": 12, "near_means_within_angstrom": 0.35}, "Sn–B": {"least_angstrom": 2.36, "mean_angstrom": 2.64, "film_atoms": 12, "film_atoms_near_the_least": 6, "near_means_within_angstrom": 0.35}}, "in_the_top_angstrom_of_a_cell_of_the_bare_face": "4 B and 2 Ta", "area_angstrom2": 118.1, "film_principal_strains": [0.04, 0.0224], "angle_as_laid_between_film_shortest_in_plane_bond_and_face_shortest_repeat_degrees": 13.4, "k_mesh": [3, 2, 1], "crystals": ["TaB is indexed in Cmcm, with a = 3.272 Å, b = 8.666 Å, c = 3.150 Å, as DFT relaxed it. It started from the Crystallography Open Database's entry 2310099, which PET-MAD relaxed first."], "structure_relaxed_by_PET_MAD": {"cell_angstrom": [[4.542, 8.666, 0.0], [-9.084, 8.666, 0.0], [0.0, 0.0, 29.676]], "elements": ["Ta", "Ta", "Ta", "Ta", "Ta", "Ta", "B", "B", "B", "B", "B", "B", "Ta", "Ta", "Ta", "Ta", "Ta", "Ta", "B", "B", "B", "B", "B", "B", "Ta", "Ta", "Ta", "B", "B", "B", "Ta", "Ta", "Ta", "B", "B", "B", "Ta", "Ta", "Ta", "Ta", "Ta", "Ta", "B", "B", "B", "B", "B", "B", "Ta", "Ta", "Ta", "Ta", "Ta", "Ta", "B", "B", "B", "B", "B", "B", "Ta", "Ta", "Ta", "Ta", "Ta", "Ta", "B", "B", "B", "B", "B", "B", "Ta", "Ta", "Ta", "Ta", "Ta", "Ta", "B", "B", "B", "B", "B", "B", "Ta", "Ta", "Ta", "Ta", "Ta", "Ta", "B", "B", "B", "B", "B", "B", "Sn", "Sn", "Sn", "Sn", "Sn", "Sn", "Sn", "Sn", "Sn", "Sn", "Sn", "Sn", "Sn", "Sn", "Sn", "Sn", "Sn", "Sn", "Sn", "Sn", "Sn", "Sn", "Sn", "Sn", "Sn", "Sn", "Sn", "Sn", "Sn", "Sn", "Sn", "Sn", "Sn", "Sn", "Sn", "Sn", "Sn", "Sn", "Sn", "Sn", "Sn", "Sn", "Sn", "Sn", "Sn", "Sn", "Sn", "Sn"], "positions_angstrom": [[-3.892, 14.273, 5.518], [0.65, 5.607, 5.518], [-3.892, 5.607, 5.518], [-6.163, 7.39, 5.521], [2.921, 7.39, 5.521], [-1.621, 7.39, 5.521], [-8.414, 8.063, 5.5], [0.67, 8.063, 5.5], [-3.872, 8.063, 5.5], [-1.601, 13.6, 5.5], [-6.143, 13.6, 5.5], [-1.601, 4.934, 5.5], [-2.706, 9.889, 6.586], [-7.248, 9.889, 6.586], [1.836, 9.889, 6.586], [-0.435, 11.776, 6.587], [-4.977, 11.776, 6.587], [-0.435, 3.11, 6.587], [-2.694, 12.409, 6.371], [1.848, 3.743, 6.371], [-2.694, 3.743, 6.371], [-0.422, 9.255, 6.371], [-4.965, 9.255, 6.371], [-0.422, 0.589, 6.371], [-3.816, 16.059, 7.738], [0.726, 7.393, 7.738], [-3.816, 7.393, 7.738], [-3.822, 13.532, 7.72], [0.72, 4.866, 7.72], [-3.822, 4.866, 7.72], [-1.546, 14.272, 7.738], [-6.088, 14.272, 7.738], [-1.546, 5.606, 7.738], [-6.093, 8.133, 7.721], [2.991, 8.133, 7.721], [-1.551, 8.133, 7.721], [-0.374, 9.928, 8.835], [-4.916, 9.928, 8.835], [-0.374, 1.262, 8.835], [-2.645, 11.738, 8.835], [-7.187, 11.738, 8.835], [-2.645, 3.072, 8.835], [-0.374, 12.478, 8.835], [-4.916, 12.478, 8.835], [-0.374, 3.812, 8.835], [-2.645, 9.188, 8.835], [-7.187, 9.188, 8.835], [1.897, 9.188, 8.835], [-3.758, 14.257, 10.019], [0.786, 5.588, 10.019], [-3.756, 5.589, 10.02], [-6.026, 7.408, 10.021], [3.059, 7.41, 10.018], [-1.483, 7.408, 10.018], [-8.298, 8.138, 10.017], [0.788, 8.142, 10.006], [-3.755, 8.141, 10.011], [-1.486, 13.527, 10.014], [-6.027, 13.524, 10.01], [-1.484, 4.857, 10.014], [-2.58, 9.946, 11.082], [-7.123, 9.938, 11.091], [1.962, 9.945, 11.082], [-0.309, 11.725, 11.085], [-4.852, 11.721, 11.082], [-0.307, 3.053, 11.091], [-2.577, 12.466, 11.12], [1.967, 3.798, 11.119], [-2.574, 3.798, 11.12], [-0.304, 9.202, 11.112], [-4.844, 9.197, 11.12], [-0.304, 0.529, 11.128], [-1.429, 14.252, 12.293], [-5.968, 14.256, 12.283], [-1.423, 5.582, 12.293], [-3.693, 16.072, 12.303], [0.844, 7.414, 12.27], [-3.686, 7.409, 12.29], [-5.962, 8.146, 12.315], [3.117, 8.15, 12.319], [-1.419, 8.157, 12.299], [-3.697, 13.517, 12.323], [0.85, 4.846, 12.314], [-3.692, 4.851, 12.319], [-0.237, 9.932, 13.372], [-4.774, 9.936, 13.382], [-0.247, 1.24, 13.412], [-2.512, 11.758, 13.4], [-7.054, 11.731, 13.382], [-2.51, 3.069, 13.388], [-0.219, 12.412, 13.248], [-4.766, 12.413, 13.24], [-0.222, 3.724, 13.261], [-2.488, 9.27, 13.241], [-7.033, 9.262, 13.259], [2.039, 9.248, 13.244], [-0.371, 3.31, 15.67], [-0.807, 7.432, 14.777], [-5.306, 7.456, 14.794], [1.944, 9.663, 15.62], [-4.955, 12.003, 15.615], [-2.85, 14.17, 15.129], [1.905, 1.068, 15.652], [1.5, 5.593, 14.792], [-2.678, 9.679, 15.618], [3.929, 7.341, 14.967], [-0.378, 11.865, 15.604], [-3.049, 5.553, 14.88], [0.542, 0.976, 18.549], [2.147, 4.017, 18.58], [-3.246, 6.65, 18.293], [3.659, 6.854, 18.125], [-1.675, 9.671, 18.488], [-0.171, 12.584, 18.464], [-1.996, 2.594, 18.476], [-0.476, 5.496, 18.422], [-5.776, 8.364, 18.403], [1.002, 8.272, 18.35], [-4.293, 11.222, 18.476], [-2.733, 14.168, 18.296], [-1.522, 3.522, 21.243], [-0.008, 6.41, 21.243], [-5.307, 9.299, 21.243], [1.506, 9.299, 21.243], [-3.793, 12.188, 21.243], [-2.279, 15.077, 21.243], [1.506, 2.799, 21.243], [3.02, 5.688, 21.243], [-2.279, 8.577, 21.243], [4.534, 8.577, 21.243], [-0.765, 11.466, 21.243], [-3.793, 5.688, 21.243], [0.37, 0.633, 24.176], [1.884, 3.522, 24.176], [-3.415, 6.41, 24.176], [3.399, 6.41, 24.176], [-1.901, 9.299, 24.176], [-0.386, 12.188, 24.176], [-1.9, 2.799, 24.176], [-0.386, 5.688, 24.176], [-5.686, 8.577, 24.176], [1.128, 8.577, 24.176], [-4.172, 11.466, 24.176], [-2.658, 14.354, 24.176]]}, "structure_relaxed_by_DFT": {"cell_angstrom": [[4.542, 8.666, 0.0], [-9.084, 8.666, 0.0], [0.0, 0.0, 29.676]], "elements": ["Ta", "Ta", "Ta", "Ta", "Ta", "Ta", "B", "B", "B", "B", "B", "B", "Ta", "Ta", "Ta", "Ta", "Ta", "Ta", "B", "B", "B", "B", "B", "B", "Ta", "Ta", "Ta", "B", "B", "B", "Ta", "Ta", "Ta", "B", "B", "B", "Ta", "Ta", "Ta", "Ta", "Ta", "Ta", "B", "B", "B", "B", "B", "B", "Ta", "Ta", "Ta", "Ta", "Ta", "Ta", "B", "B", "B", "B", "B", "B", "Ta", "Ta", "Ta", "Ta", "Ta", "Ta", "B", "B", "B", "B", "B", "B", "Ta", "Ta", "Ta", "Ta", "Ta", "Ta", "B", "B", "B", "B", "B", "B", "Ta", "Ta", "Ta", "Ta", "Ta", "Ta", "B", "B", "B", "B", "B", "B", "Sn", "Sn", "Sn", "Sn", "Sn", "Sn", "Sn", "Sn", "Sn", "Sn", "Sn", "Sn", "Sn", "Sn", "Sn", "Sn", "Sn", "Sn", "Sn", "Sn", "Sn", "Sn", "Sn", "Sn", "Sn", "Sn", "Sn", "Sn", "Sn", "Sn", "Sn", "Sn", "Sn", "Sn", "Sn", "Sn", "Sn", "Sn", "Sn", "Sn", "Sn", "Sn", "Sn", "Sn", "Sn", "Sn", "Sn", "Sn"], "positions_angstrom": [[-3.892, 14.273, 5.518], [0.65, 5.607, 5.518], [-3.892, 5.607, 5.518], [-6.163, 7.39, 5.521], [2.921, 7.39, 5.521], [-1.621, 7.39, 5.521], [-8.414, 8.063, 5.5], [0.67, 8.063, 5.5], [-3.872, 8.063, 5.5], [-1.601, 13.6, 5.5], [-6.143, 13.6, 5.5], [-1.601, 4.934, 5.5], [-2.706, 9.889, 6.586], [-7.248, 9.889, 6.586], [1.836, 9.889, 6.586], [-0.435, 11.776, 6.587], [-4.977, 11.776, 6.587], [-0.435, 3.11, 6.587], [-2.694, 12.409, 6.371], [1.848, 3.743, 6.371], [-2.694, 3.743, 6.371], [-0.422, 9.255, 6.371], [-4.965, 9.255, 6.371], [-0.422, 0.589, 6.371], [-3.816, 16.059, 7.738], [0.726, 7.393, 7.738], [-3.816, 7.393, 7.738], [-3.822, 13.532, 7.72], [0.72, 4.866, 7.72], [-3.822, 4.866, 7.72], [-1.546, 14.272, 7.738], [-6.088, 14.272, 7.738], [-1.546, 5.606, 7.738], [-6.093, 8.133, 7.721], [2.991, 8.133, 7.721], [-1.551, 8.133, 7.721], [-0.374, 9.928, 8.835], [-4.916, 9.928, 8.835], [-0.374, 1.262, 8.835], [-2.645, 11.738, 8.835], [-7.187, 11.738, 8.835], [-2.645, 3.072, 8.835], [-0.374, 12.478, 8.835], [-4.916, 12.478, 8.835], [-0.374, 3.812, 8.835], [-2.645, 9.188, 8.835], [-7.187, 9.188, 8.835], [1.897, 9.188, 8.835], [-3.749, 14.255, 10.01], [0.792, 5.586, 10.017], [-3.75, 5.587, 10.014], [-6.02, 7.405, 10.013], [3.064, 7.41, 10.014], [-1.477, 7.405, 10.013], [-8.296, 8.142, 10.018], [0.79, 8.144, 10.013], [-3.752, 8.141, 10.011], [-1.484, 13.52, 10.016], [-6.023, 13.52, 10.012], [-1.481, 4.854, 10.019], [-2.566, 9.955, 11.07], [-7.109, 9.953, 11.079], [1.976, 9.957, 11.076], [-0.296, 11.707, 11.078], [-4.837, 11.703, 11.072], [-0.296, 3.041, 11.083], [-2.559, 12.467, 11.112], [1.985, 3.798, 11.112], [-2.558, 3.799, 11.114], [-0.285, 9.195, 11.105], [-4.828, 9.19, 11.108], [-0.288, 0.527, 11.121], [-1.419, 14.24, 12.274], [-5.946, 14.239, 12.263], [-1.41, 5.574, 12.283], [-3.682, 16.08, 12.279], [0.863, 7.424, 12.27], [-3.672, 7.415, 12.268], [-5.959, 8.133, 12.329], [3.126, 8.142, 12.329], [-1.412, 8.139, 12.323], [-3.688, 13.525, 12.334], [0.855, 4.847, 12.33], [-3.689, 4.857, 12.326], [-0.213, 9.91, 13.367], [-4.748, 9.92, 13.364], [-0.215, 1.244, 13.401], [-2.48, 11.754, 13.38], [-7.021, 11.734, 13.376], [-2.483, 3.084, 13.386], [-0.204, 12.411, 13.228], [-4.745, 12.397, 13.225], [-0.208, 3.723, 13.247], [-2.472, 9.264, 13.217], [-7.02, 9.258, 13.234], [2.062, 9.265, 13.233], [-0.197, 3.335, 15.64], [-0.428, 7.379, 14.928], [-5.017, 7.374, 14.831], [2.039, 9.648, 15.6], [-4.821, 12.015, 15.58], [-2.641, 14.21, 15.069], [2.047, 1.007, 15.605], [1.827, 5.639, 14.836], [-2.593, 9.622, 15.55], [4.169, 7.335, 14.958], [-0.246, 11.882, 15.541], [-2.72, 5.641, 14.949], [0.659, 1.31, 18.477], [2.258, 4.276, 18.458], [-3.182, 6.819, 18.171], [3.749, 7.072, 18.221], [-1.633, 9.835, 18.39], [-0.091, 12.745, 18.351], [-2.208, 2.288, 18.532], [-0.652, 5.168, 18.444], [-5.936, 8.158, 18.418], [0.834, 8.016, 18.161], [-4.422, 11.079, 18.454], [-2.833, 14.029, 18.227], [-1.477, 3.644, 21.092], [0.037, 6.533, 21.092], [-5.262, 9.422, 21.092], [1.551, 9.422, 21.092], [-3.748, 12.31, 21.092], [-2.234, 15.199, 21.092], [1.551, 2.922, 21.092], [3.065, 5.811, 21.092], [-2.234, 8.7, 21.092], [4.579, 8.7, 21.092], [-0.72, 11.588, 21.092], [-3.748, 5.811, 21.092], [0.415, 0.756, 24.026], [1.929, 3.644, 24.026], [-3.37, 6.533, 24.026], [3.444, 6.533, 24.026], [-1.856, 9.422, 24.026], [-0.342, 12.31, 24.026], [-1.856, 2.922, 24.026], [-0.342, 5.811, 24.026], [-5.641, 8.7, 24.026], [1.172, 8.7, 24.026], [-4.127, 11.588, 24.026], [-2.613, 14.477, 24.026]]}, "work_of_adhesion_is_capped": "The calculated work to part is larger than the metal's own work of cohesion, so the work of adhesion is the latter. The work to part is the interface's, and a margin of under about 0.1 J/m² doesn't settle which would break first.", "notes_on_the_results": {"warnings": ["The first layer's atoms have moved sideways against one another by 1.2 Å in rms, so that layer has turned or rearranged under the rest of the film, and the results are for that structure. In PET-MAD this placing takes 2.11 J/m² to part, against a median of 2.10 for all 16.", "Relaxed from where they part, the two sides would give 2.48 J/m². The work to part is less, since a side lies lower when it's relaxed as it was first made."]}, "run_times": ["search of a film's placings with PET-MAD (144 atoms): 172 s on 16 vCPUs (AMD EPYC).", "r²SCAN+rVV10 relaxation of a slab, 5 runs (48 to 144 atoms): 43 to 1,477 s each on 16 vCPUs (AMD EPYC, Intel Xeon)."]}